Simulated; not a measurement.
{"formula": "LaSiF7", "space_group": "P2_1/c", "property": "spin–orbit splittings at the band edges", "method": {"name": "r²SCAN with spin–orbit coupling", "program": "dft", "known_error": "In our tests on 11 semiconductors with no atom heavier than tellurium, r²SCAN's split-off energies were typically 5% under the measured ones (in Carrier and Wei, arXiv:cond-mat/0403409), while its gaps are usually too narrow, and its spin splittings have had only one test against measurement (Sakano et al., arXiv:1205.3005)."}, "notes": ["The bands, and so the gap, were made self-consistent with spin–orbit coupling, with no atom moved.", "The crystal has an inversion, which with time reversal keeps every level twofold, so no band's spins are split.", "Coordinates of k are in the reciprocal axes of the conventional cell.", "The remaining notes are on the crystal's structure and ground state.", "The gap of a halide in r²SCAN is typically 25 to 35% too narrow, by our tests."], "caution": "The crystal's structure or ground state is in some doubt; see the notes after the results.", "structure": {"cell": {"a": 9.026, "b": 5.117, "c": 12.218, "beta": 120.07}, "sites": [["La", "4e", 0.1877, 0.2404, 0.2586], ["Si", "4e", 0.2824, 0.745, 0.0425], ["F", "4e", 0.0653, 0.7391, 0.9554], ["F", "4e", 0.052, 0.6788, 0.7208], ["F", "4e", 0.274, 0.5483, 0.1507], ["F", "4e", 0.274, 0.007, 0.1229], ["F", "4e", 0.2902, 0.0193, 0.4625], ["F", "4e", 0.2918, 0.5575, 0.4355], ["F", "4e", 0.5019, 0.2431, 0.3698]], "relaxed_in": "r²SCAN", "starting_structure": "a guess, made by putting other elements into a known structure and scaling its cell"}, "values": {"r²SCAN_gap_without_the_coupling_eV": 7.1, "r²SCAN_gap_with_the_coupling_eV": 7.01, "valence_top_at": "Γ", "conduction_bottom_at": "near k = (0.17, 0, 0.33)", "valence_spin_splitting_meV": 0, "valence_spin_splitting_coefficient_α_eV_Å": 0, "conduction_spin_splitting_meV": 0, "conduction_spin_splitting_coefficient_α_eV_Å": 0}, "ground_state": {"method": "r²SCAN", "program": "dft", "energy_above_hull_meV_per_atom": 0, "magnetic_order": "none"}, "notes_on_the_results": {"notes": ["Without the coupling, neither edge is a threefold level that lies clear of the other bands, so no split-off energy is given.", "The remaining notes are on the crystal's structure and ground state.", "The crystal's relaxation moved far from the starting structure."]}, "run_times": {"this_property": ["r²SCAN+SOC single point with band energies (36 atoms, 24 k-points, with a search for the band edges over many further k-points): 28 s on 16 vCPUs (AMD EPYC)."]}}